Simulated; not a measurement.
{"material": "YNi₅ on 4H-SiC(0001)", "family": "contacts to silicon carbide", "design": {"semiconductor": "4H-SiC", "face": "(0001)", "contact": "YNi5"}, "name": "YNi₅ on 4H-SiC(0001)", "semiconductor": "4H-SiC", "semiconductor_face": "(0001)", "contact": "YNi5", "contact_structure": "relaxed from COD 1537724", "contact_space_group": "P6/mmm", "spin": "collinear, started from parallel moments", "terminating_element": null, "segregated_element": null, "method": "Periodic cells of alternating semiconductor and contact, each with two interfaces and its own orientation of the contact, which takes the strain. The learned potential PET-MAD chose each cell's endings and arrangement. Our DFT code then relaxed all but the semiconductor's middle in r²SCAN (PAW, 480 eV). A barrier joins r²SCAN's Fermi level to the bulk's HSE06 band edges through the electrostatic potential in that middle, with spin–orbit coupling in the valence edge. It is the named face's, and the interface energy is the mean of that face's and the opposite one's. The interface energy is against the bulk semiconductor and the strained contact, whose strain energy is r²SCAN's, at the chemical potentials given, which are in the middle of any range that is left free, and against the pure element for any added atoms. What any stress in that crystal adds to their difference is taken out. The comparison with measurements doesn't test that strain energy. The interface energy with no reservoir has each cell at the potentials that favour it least, of those that the two crystals allow. A relaxation has settled once its forces are under 0.12 eV/Å and the next step promises under 0.03 eV, or once they are under 0.35 eV/Å and two steps have gained under 0.03 eV.", "check_against_measurements": {"summary": "This method failed its comparison with measurements on such contacts. Against 8 published barriers of cleanly laid or reacted contacts on bare 6H-SiC, it was 0.39 eV off (root mean square), and 0.18 eV too high on average. Seven more, on oxygen-covered 3C-SiC, were 0.71 eV too low. Over all 15, the difference between two contacts was 0.51 eV off, which is worse than the 0.41 eV of predicting none, and had the right sign in only 12 of 23 pairs that differ by 0.2 eV or more. Most compounds, and interface energies, are unchecked. The calculated gaps are 0.11 to 0.14 eV under the measured ones in Hara's thesis (Kyoto University). So these values are this method's, and aren't known to be a real contact's.", "properties": {}}, "notes": ["on this polar face the barrier is rough, as the potential's slope in the semiconductor's middle is followed in a straight line to the face", "every interface is clean and at 0 K; the search lets the outer 3 to 4 Å of each crystal mix, which for a reactive metal can take up most or all of the contact, as that may be only 11 Å thick", "the search is short and can miss the lowest arrangement, and the barriers have no image lowering or band bending", "the k-mesh is shifted to leave out the zone's centre, so states at a band's very edge aren't sampled; a negative barrier means that the Fermi level lies in the band, and its size is rough", "VASP supplied the band edges' small steps from the k-mesh to the true extrema, and the spin–orbit shift", "the search could add or remove outer atoms, so the element that meets the contact needn't be the one that usually ends this face"], "electron_barrier_eV": 1.51, "hole_barrier_eV": 1.63, "hse06_band_gap_eV": 3.14, "interface_energy_J_per_m2": 0.99, "interface_energy_with_no_reservoir_J_per_m2": 1.47, "values_are": "means over the cells", "cells_without_a_result": 0, "barrier_standard_error_eV": 0.19, "barrier_standard_error_is": "from the 0.27 eV by which such a contact's cells usually scatter", "chemical_potentials_against_the_elements_eV": {"Si": -0.36, "C": -0.36, "Y": -0.9, "Ni": -0.18}, "cells": [{"contact_face": "(0001)", "contact_strains_percent": [-3.0, -3.0], "area_angstrom2": 57.4, "formula": "C63Ni58Si71Y12", "electron_barrier_eV": 1.49, "hole_barrier_eV": 1.65, "interface_energy_J_per_m2": 0.87, "rough_electron_barrier_at_the_opposite_face_eV": 1.07, "k_mesh": [4, 4, 1], "largest_force_eV_per_angstrom": 0.07, "relaxation_settled": true, "thickest_mixed_layer_angstrom": 0.4, "contact_atoms": 70, "contact_atoms_over_3.6_angstrom_from_the_semiconductors": 45, "structure_from_the_learned_potential": {"lattice_angstrom": [[-1.538, 7.991, 0.0], [-6.152, -5.327, 0.0], [-2.64, -2.719, 40.281]], "species": ["Y", "Y", "Y", "Ni", "Ni", "Ni", "Ni", "Ni", "Ni", "Ni", "Ni", "Ni", "Ni", "Ni", "Ni", "Ni", "Ni", "Ni", "Si", "Si", "Si", "Si", "Si", "Si", "Si", "C", "C", "C", "C", "C", "C", "C", "Si", "Si", "Si", "Si", "Si", "Si", "Si", "C", "C", "C", "C", "C", "C", "C", "Si", "Si", "Si", "Si", "Si", "Si", "Si", "C", "C", "C", "C", "C", "C", "C", "Si", "Si", "Si", "Si", "Si", "Si", "Si", "C", "C", "C", "C", "C", "C", "C", "Si", "Si", "Si", "Si", "Si", "Si", "Si", "C", "C", "C", "C", "C", "C", "C", "Si", "Si", "Si", "Si", "Si", "Si", "Si", "C", "C", "C", "C", "C", "C", "C", "Si", "Si", "Si", "Si", "Si", "Si", "Si", "C", "C", "C", "C", "C", "C", "C", "Si", "Si", "Si", "Si", "Si", "Si", "Si", "C", "C", "C", "C", "C", "C", "C", "Si", "Si", "Si", "Si", "Si", "Si", "Si", "C", "C", "C", "C", "C", "C", "C", "Si", "Si", "Si", "Si", "Si", "Si", "Si", "Ni", "Ni", "Ni", "Si", "Ni", "Y", "Y", "Y", "Ni", "Ni", "Ni", "Ni", "Ni", "Ni", "Ni", "Ni", "Ni", "Y", "Ni", "Ni", "Y", "Ni", "Ni", "Y", "Ni", "Ni", "Ni", "Ni", "Ni", "Ni", "Ni", "Ni", "Ni", "Ni", "Ni", "Y", "Ni", "Ni", "Y", "Ni", "Ni", "Y", "Ni", "Ni", "Ni", "Ni", "Ni", "Ni", "Ni", "Ni", "Ni", "Ni", "Ni"], "cartesian_positions_angstrom": [[-2.524, 6.057, -15.904], [-5.528, -2.544, -15.902], [-4.266, 1.817, -15.903], [-1.543, 0.889, -15.648], [-6.158, -0.001, -15.639], [-4.618, 4.44, -15.634], [-2.019, 3.31, -15.586], [-6.9, 2.756, -15.58], [-3.399, -0.732, -15.583], [-5.82, 3.738, -13.62], [-3.41, 3.745, -13.622], [-3.083, -2.164, -13.622], [-1.014, 4.293, -13.604], [-4.758, -0.364, -13.603], [-6.543, 1.387, -13.602], [-0.47, 1.764, -13.596], [-2.838, 1.371, -13.595], [-1.313, -0.482, -13.595], [-2.73, 5.503, -12.418], [-4.942, -2.454, -12.418], [-4.636, 2.271, -12.418], [-7.446, 2.842, -12.225], [-3.044, -0.304, -12.225], [-1.818, 2.784, -12.225], [-6.155, -0.004, -12.013], [-3.019, 5.352, -10.478], [-4.668, -2.629, -10.478], [-4.62, 2.595, -10.478], [-1.592, 2.676, -10.367], [-7.651, 2.7, -10.367], [-3.064, -0.057, -10.367], [-6.154, -0.003, -10.22], [-4.615, 4.436, -9.93], [-1.499, -0.896, -9.767], [-6.167, -3.517, -9.767], [-3.101, 1.741, -9.767], [-1.569, 4.438, -9.707], [-6.136, 1.798, -9.706], [-4.602, -0.917, -9.706], [-4.613, 4.438, -7.973], [-1.524, -0.892, -7.885], [-3.085, 1.762, -7.885], [-6.158, -3.54, -7.885], [-1.552, 4.437, -7.845], [-4.607, -0.901, -7.845], [-6.146, 1.786, -7.845], [-3.062, -1.793, -7.256], [-6.144, 3.57, -7.257], [-3.097, 3.546, -7.256], [-1.538, 0.885, -7.246], [-4.61, 0.882, -7.221], [-6.156, -1.778, -7.221], [-1.536, 6.217, -7.221], [-1.538, 0.887, -5.356], [-3.085, 3.55, -5.36], [-6.155, -1.777, -5.34], [-1.536, 6.218, -5.34], [-3.07, -1.784, -5.36], [-4.612, 0.884, -5.34], [-6.148, 3.56, -5.361], [-6.152, -3.554, -4.721], [-1.544, 4.439, -4.721], [-4.611, -0.894, -4.721], [-6.149, 1.781, -4.721], [-1.539, -0.889, -4.721], [-3.076, 1.776, -4.721], [-4.614, 4.439, -4.721], [-6.152, -3.552, -2.836], [-1.538, 4.44, -2.836], [-4.614, -0.888, -2.836], [-6.152, 1.776, -2.836], [-1.538, -0.888, -2.836], [-3.076, 1.776, -2.836], [-4.614, 4.44, -2.836], [-4.614, -2.664, -2.205], [-6.152, 0.0, -2.205], [-3.076, 0.0, -2.205], [-4.614, 2.664, -2.205], [0.0, 0.0, -2.205], [-1.538, 2.664, -2.205], [-3.076, 5.327, -2.205], [-4.614, -2.664, -0.312], [-6.152, 0.0, -0.312], [-3.076, 0.0, -0.312], [-4.614, 2.664, -0.312], [0.0, 0.0, -0.312], [-1.538, 2.664, -0.312], [-3.076, 5.327, -0.312], [-6.152, -3.552, 0.312], [-1.538, 4.44, 0.312], [-4.614, -0.888, 0.312], [-6.152, 1.776, 0.312], [-1.538, -0.888, 0.312], [-3.076, 1.776, 0.312], [-4.614, 4.44, 0.312], [-6.152, -3.552, 2.199], [-1.538, 4.44, 2.199], [-4.614, -0.888, 2.199], [-6.152, 1.776, 2.199], [-1.538, -0.888, 2.199], [-3.076, 1.776, 2.199], [-4.614, 4.44, 2.199], [-1.538, 0.888, 2.83], [-3.076, 3.552, 2.83], [-6.152, -1.776, 2.83], [-1.538, 6.215, 2.83], [-3.076, -1.776, 2.83], [-4.614, 0.888, 2.83], [-6.152, 3.552, 2.83], [-1.547, 0.894, 4.725], [-3.07, 3.551, 4.733], [-6.142, -1.768, 4.725], [-1.538, 6.221, 4.731], [-3.079, -1.779, 4.73], [-4.612, 0.889, 4.729], [-6.151, 3.544, 4.724], [-6.152, -3.549, 5.326], [-1.528, 4.445, 5.345], [-4.608, -0.88, 5.363], [-6.145, 1.77, 5.361], [-1.546, -0.881, 5.343], [-3.085, 1.776, 5.364], [-4.615, 4.43, 5.345], [-6.155, -3.544, 7.194], [-1.547, -0.877, 7.231], [-4.616, 4.427, 7.234], [-1.526, 4.449, 7.237], [-6.143, 1.766, 7.267], [-4.601, -0.874, 7.271], [-3.093, 1.777, 7.277], [-3.08, 5.331, 7.822], [-7.688, 2.677, 7.824], [-4.62, -2.667, 7.834], [-1.534, 2.663, 7.839], [-6.143, -0.008, 7.916], [-4.63, 2.672, 7.926], [-3.061, 0.005, 7.925], [-6.135, -5.295, 9.673], [-4.637, -2.669, 9.691], [-1.543, 2.655, 9.71], [-3.086, 5.343, 9.695], [-6.144, -0.039, 9.886], [-4.656, 2.692, 9.911], [-3.026, 0.004, 9.913], [-1.619, 4.4, 10.344], [-4.636, 4.564, 10.422], [-1.386, -0.928, 10.413], [-3.059, 1.834, 10.428], [-6.153, -3.549, 10.439], [-4.556, -0.978, 10.481], [-6.262, 1.771, 10.479], [-3.027, 5.093, 12.193], [-1.454, 7.206, 12.426], [-4.112, -2.188, 12.441], [-2.284, 2.827, 12.634], [-6.322, -3.519, 12.658], [-6.338, -0.544, 12.906], [-2.525, -0.029, 12.944], [-5.177, 3.143, 12.973], [-2.858, 3.967, 14.547], [-2.182, 6.192, 14.532], [-2.907, -2.345, 14.547], [-6.027, -4.942, 14.611], [-5.185, -2.744, 14.622], [-3.665, 1.728, 14.689], [-1.355, 2.189, 14.673], [-5.996, 1.298, 14.758], [-4.425, -0.517, 14.759], [-6.728, -0.94, 16.69], [-4.136, -1.888, 16.633], [-6.233, -3.612, 16.634], [-2.146, -0.042, 16.698], [-7.338, 1.71, 16.632], [-3.152, 5.273, 16.588], [-5.22, 3.482, 16.701], [-2.651, 2.667, 16.636], [-4.682, 0.853, 16.672], [-1.368, 2.17, 18.629], [-4.438, -0.503, 18.624], [-5.209, -2.722, 18.622], [-2.895, -2.281, 18.625], [-5.986, -4.941, 18.634], [-2.139, 6.157, 18.636], [-5.989, 1.278, 18.634], [-2.899, 3.948, 18.636], [-3.669, 1.73, 18.646], [-6.749, -0.942, 20.584], [-4.179, -1.836, 20.599], [-6.231, -3.604, 20.621], [-2.133, -0.048, 20.585], [-7.267, 1.72, 20.644], [-3.162, 5.277, 20.631], [-5.208, 3.489, 20.585], [-2.64, 2.618, 20.645], [-4.702, 0.826, 20.62], [-1.343, 2.191, 22.627], [-4.44, -0.514, 22.593], [-5.196, -2.711, 22.593], [-2.917, -2.267, 22.598], [-5.949, -4.92, 22.629], [-2.164, 6.179, 22.632], [-5.98, 1.243, 22.628], [-2.936, 3.948, 22.63], [-3.66, 1.69, 22.621]]}, "structure_relaxed_in_r2scan": {"lattice_angstrom": [[-1.538, 7.991, 0.0], [-6.152, -5.327, 0.0], [-2.651, -2.731, 40.302]], "species": ["Y", "Y", "Y", "Ni", "Ni", "Ni", "Ni", "Ni", "Ni", "Ni", "Ni", "Ni", "Ni", "Ni", "Ni", "Ni", "Ni", "Ni", "Si", "Si", "Si", "Si", "Si", "Si", "Si", "C", "C", "C", "C", "C", "C", "C", "Si", "Si", "Si", "Si", "Si", "Si", "Si", "C", "C", "C", "C", "C", "C", "C", "Si", "Si", "Si", "Si", "Si", "Si", "Si", "C", "C", "C", "C", "C", "C", "C", "Si", "Si", "Si", "Si", "Si", "Si", "Si", "C", "C", "C", "C", "C", "C", "C", "Si", "Si", "Si", "Si", "Si", "Si", "Si", "C", "C", "C", "C", "C", "C", "C", "Si", "Si", "Si", "Si", "Si", "Si", "Si", "C", "C", "C", "C", "C", "C", "C", "Si", "Si", "Si", "Si", "Si", "Si", "Si", "C", "C", "C", "C", "C", "C", "C", "Si", "Si", "Si", "Si", "Si", "Si", "Si", "C", "C", "C", "C", "C", "C", "C", "Si", "Si", "Si", "Si", "Si", "Si", "Si", "C", "C", "C", "C", "C", "C", "C", "Si", "Si", "Si", "Si", "Si", "Si", "Si", "Ni", "Ni", "Ni", "Si", "Ni", "Y", "Y", "Y", "Ni", "Ni", "Ni", "Ni", "Ni", "Ni", "Ni", "Ni", "Ni", "Y", "Ni", "Ni", "Y", "Ni", "Ni", "Y", "Ni", "Ni", "Ni", "Ni", "Ni", "Ni", "Ni", "Ni", "Ni", "Ni", "Ni", "Y", "Ni", "Ni", "Y", "Ni", "Ni", "Y", "Ni", "Ni", "Ni", "Ni", "Ni", "Ni", "Ni", "Ni", "Ni", "Ni", "Ni"], "cartesian_positions_angstrom": [[-2.517, 6.053, -15.896], [-5.525, -2.539, -15.894], [-4.28, 1.826, -15.89], [-1.548, 0.892, -15.676], [-6.149, -0.002, -15.651], [-4.615, 4.448, -15.659], [-2.021, 3.306, -15.599], [-6.907, 2.758, -15.59], [-3.399, -0.724, -15.595], [-5.805, 3.737, -13.62], [-3.413, 3.755, -13.617], [-3.081, -2.167, -13.616], [-1.046, 4.312, -13.605], [-4.757, -0.414, -13.609], [-6.509, 1.405, -13.607], [-0.458, 1.761, -13.591], [-2.843, 1.388, -13.587], [-1.321, -0.483, -13.589], [-2.738, 5.499, -12.403], [-4.93, -2.466, -12.402], [-4.632, 2.291, -12.397], [-7.458, 2.824, -12.218], [-3.054, -0.278, -12.219], [-1.794, 2.777, -12.218], [-6.149, 0.001, -12.025], [-3.017, 5.355, -10.47], [-4.667, -2.63, -10.469], [-4.617, 2.6, -10.466], [-1.587, 2.675, -10.361], [-7.652, 2.698, -10.361], [-3.062, -0.052, -10.362], [-6.15, -0.002, -10.225], [-4.613, 4.439, -9.925], [-1.502, -0.894, -9.768], [-6.165, -3.52, -9.766], [-3.097, 1.746, -9.766], [-1.564, 4.44, -9.712], [-6.136, 1.797, -9.71], [-4.601, -0.914, -9.711], [-4.614, 4.44, -7.964], [-1.524, -0.89, -7.88], [-3.086, 1.763, -7.879], [-6.159, -3.538, -7.879], [-1.551, 4.439, -7.844], [-4.609, -0.9, -7.844], [-6.146, 1.786, -7.843], [-3.064, -1.79, -7.257], [-6.146, 3.569, -7.258], [-3.094, 3.548, -7.258], [-1.539, 0.887, -7.246], [-4.612, 0.883, -7.225], [-6.158, -1.776, -7.225], [-1.536, 6.219, -7.225], [-1.538, 0.888, -5.352], [-3.086, 3.55, -5.358], [-6.155, -1.776, -5.34], [-1.537, 6.217, -5.341], [-3.07, -1.784, -5.358], [-4.613, 0.885, -5.34], [-6.149, 3.56, -5.358], [-6.152, -3.552, -4.723], [-1.543, 4.439, -4.723], [-4.611, -0.892, -4.723], [-6.15, 1.78, -4.723], [-1.538, -0.889, -4.723], [-3.077, 1.776, -4.723], [-4.614, 4.439, -4.722], [-6.152, -3.552, -2.836], [-1.538, 4.44, -2.836], [-4.614, -0.888, -2.836], [-6.152, 1.776, -2.836], [-1.538, -0.888, -2.836], [-3.076, 1.776, -2.836], [-4.614, 4.44, -2.836], [-4.614, -2.664, -2.205], [-6.152, 0.0, -2.205], [-3.076, 0.0, -2.205], [-4.614, 2.664, -2.205], [0.0, 0.0, -2.205], [-1.538, 2.664, -2.205], [-3.076, 5.327, -2.205], [-4.614, -2.664, -0.312], [-6.152, 0.0, -0.312], [-3.076, 0.0, -0.312], [-4.614, 2.664, -0.312], [0.0, 0.0, -0.312], [-1.538, 2.664, -0.312], [-3.076, 5.327, -0.312], [-6.152, -3.552, 0.312], [-1.538, 4.44, 0.312], [-4.614, -0.888, 0.312], [-6.152, 1.776, 0.312], [-1.538, -0.888, 0.312], [-3.076, 1.776, 0.312], [-4.614, 4.44, 0.312], [-6.152, -3.552, 2.199], [-1.538, 4.44, 2.199], [-4.614, -0.888, 2.199], [-6.152, 1.776, 2.199], [-1.538, -0.888, 2.199], [-3.076, 1.776, 2.199], [-4.614, 4.44, 2.199], [-1.538, 0.888, 2.83], [-3.076, 3.552, 2.83], [-6.152, -1.776, 2.83], [-1.538, 6.215, 2.83], [-3.076, -1.776, 2.83], [-4.614, 0.888, 2.83], [-6.152, 3.552, 2.83], [-1.544, 0.894, 4.719], [-3.071, 3.55, 4.727], [-6.142, -1.768, 4.72], [-1.536, 6.221, 4.726], [-3.077, -1.777, 4.726], [-4.611, 0.889, 4.724], [-6.151, 3.545, 4.72], [-6.151, -3.548, 5.329], [-1.527, 4.444, 5.343], [-4.606, -0.879, 5.362], [-6.143, 1.77, 5.36], [-1.543, -0.879, 5.342], [-3.082, 1.775, 5.362], [-4.614, 4.431, 5.343], [-6.151, -3.544, 7.196], [-1.54, -0.875, 7.223], [-4.616, 4.428, 7.223], [-1.522, 4.446, 7.226], [-6.138, 1.766, 7.262], [-4.598, -0.874, 7.268], [-3.086, 1.776, 7.27], [-3.077, 5.332, 7.804], [-7.681, 2.676, 7.831], [-4.615, -2.666, 7.84], [-1.532, 2.666, 7.84], [-6.142, -0.011, 7.918], [-4.624, 2.674, 7.924], [-3.053, 0.006, 7.924], [-6.125, -5.294, 9.677], [-4.623, -2.67, 9.696], [-1.533, 2.666, 9.708], [-3.078, 5.346, 9.658], [-6.141, -0.033, 9.879], [-4.633, 2.689, 9.892], [-3.018, 0.007, 9.904], [-1.624, 4.415, 10.339], [-4.609, 4.56, 10.42], [-1.382, -0.936, 10.408], [-3.043, 1.835, 10.418], [-6.146, -3.546, 10.43], [-4.551, -0.967, 10.48], [-6.236, 1.772, 10.482], [-3.013, 5.059, 12.27], [-1.451, 7.171, 12.443], [-4.111, -2.153, 12.471], [-2.314, 2.818, 12.654], [-6.346, -3.51, 12.663], [-6.348, -0.55, 12.878], [-2.5, -0.053, 12.924], [-5.206, 3.188, 12.983], [-2.883, 3.949, 14.582], [-2.186, 6.183, 14.56], [-2.916, -2.352, 14.578], [-6.032, -4.948, 14.618], [-5.198, -2.761, 14.623], [-3.675, 1.714, 14.68], [-1.363, 2.178, 14.678], [-5.999, 1.295, 14.747], [-4.436, -0.525, 14.748], [-6.739, -0.953, 16.675], [-4.144, -1.894, 16.633], [-6.248, -3.62, 16.636], [-2.154, -0.052, 16.69], [-7.343, 1.689, 16.635], [-3.159, 5.267, 16.605], [-5.232, 3.477, 16.693], [-2.655, 2.656, 16.647], [-4.701, 0.838, 16.662], [-1.376, 2.161, 18.638], [-4.446, -0.511, 18.626], [-5.221, -2.73, 18.628], [-2.906, -2.29, 18.634], [-5.995, -4.95, 18.643], [-2.148, 6.148, 18.646], [-5.996, 1.269, 18.64], [-2.911, 3.936, 18.646], [-3.679, 1.716, 18.65], [-6.762, -0.948, 20.597], [-4.188, -1.846, 20.607], [-6.237, -3.607, 20.632], [-2.139, -0.054, 20.601], [-7.272, 1.71, 20.654], [-3.181, 5.27, 20.642], [-5.22, 3.478, 20.601], [-2.65, 2.61, 20.658], [-4.71, 0.811, 20.629], [-1.35, 2.184, 22.644], [-4.451, -0.524, 22.602], [-5.208, -2.715, 22.604], [-2.929, -2.276, 22.613], [-5.954, -4.927, 22.642], [-2.176, 6.174, 22.642], [-5.989, 1.23, 22.644], [-2.948, 3.94, 22.644], [-3.669, 1.678, 22.636]]}}, {"contact_face": "(10-10)", "contact_strains_percent": [2.1, -4.8], "area_angstrom2": 73.7, "formula": "C72Ni74Si82Y16", "electron_barrier_eV": 1.53, "hole_barrier_eV": 1.6, "interface_energy_J_per_m2": 1.12, "rough_electron_barrier_at_the_opposite_face_eV": 1.46, "k_mesh": [4, 4, 1], "largest_force_eV_per_angstrom": 0.049, "relaxation_settled": true, "thickest_mixed_layer_angstrom": 0.0, "contact_atoms": 90, "contact_atoms_over_3.6_angstrom_from_the_semiconductors": 66, "structure_from_the_learned_potential": {"lattice_angstrom": [[9.227, 0.0, 0.0], [-4.614, 7.991, 0.0], [0.774, -3.147, 38.667]], "species": ["Ni", "Ni", "Ni", "Y", "Y", "Y", "Y", "Ni", "Ni", "Ni", "Ni", "Ni", "Ni", "Ni", "Ni", "Ni", "Ni", "Ni", "Si", "Si", "Si", "Si", "Si", "Si", "Si", "Si", "Si", "C", "C", "C", "C", "C", "C", "C", "C", "C", "Si", "Si", "Si", "Si", "Si", "Si", "Si", "Si", "Si", "C", "C", "C", "C", "C", "C", "C", "C", "C", "Si", "Si", "Si", "Si", "Si", "Si", "Si", "Si", "Si", "C", "C", "C", "C", "C", "C", "C", "C", "C", "Si", "Si", "Si", "Si", "Si", "Si", "Si", "Si", "Si", "C", "C", "C", "C", "C", "C", "C", "C", "C", "Si", "Si", "Si", "Si", "Si", "Si", "Si", "Si", "Si", "C", "C", "C", "C", "C", "C", "C", "C", "C", "Si", "Si", "Si", "Si", "Si", "Si", "Si", "Si", "Si", "C", "C", "C", "C", "C", "C", "C", "C", "C", "Si", "Si", "Si", "Si", "Si", "Si", "Si", "Si", "Si", "C", "C", "C", "C", "C", "C", "C", "C", "C", "Si", "Si", "Si", "Si", "Si", "Si", "Si", "Si", "Si", "C", "C", "C", "C", "C", "C", "C", "C", "C", "Si", "Si", "Si", "Si", "Si", "Si", "Si", "Si", "Si", "Si", "Ni", "Ni", "Ni", "Y", "Y", "Ni", "Y", "Y", "Ni", "Ni", "Ni", "Ni", "Ni", "Ni", "Ni", "Ni", "Ni", "Ni", "Ni", "Ni", "Ni", "Ni", "Ni", "Ni", "Y", "Y", "Y", "Y", "Ni", "Ni", "Ni", "Ni", "Ni", "Ni", "Ni", "Ni", "Ni", "Ni", "Ni", "Ni", "Ni", "Ni", "Ni", "Ni", "Ni", "Ni", "Ni", "Ni", "Y", "Y", "Y", "Y", "Ni", "Ni", "Ni", "Ni", "Ni", "Ni", "Ni", "Ni", "Ni", "Ni", "Ni", "Ni", "Ni", "Ni", "Ni", "Ni", "Ni", "Ni", "Ni", "Ni"], "cartesian_positions_angstrom": [[-1.522, 3.064, -13.094], [-1.549, 7.104, -13.095], [3.046, 3.156, -13.092], [5.344, 5.032, -13.075], [5.402, 1.194, -13.071], [0.843, 1.085, -12.987], [0.674, 5.142, -12.982], [3.069, 7.11, -12.931], [3.024, 5.206, -11.179], [7.735, 1.007, -11.171], [-0.369, 3.252, -11.059], [1.9, 2.952, -11.055], [1.356, 7.216, -11.048], [4.789, 7.017, -11.039], [3.641, 0.255, -11.034], [-2.133, 5.937, -11.036], [4.223, 2.843, -11.01], [6.539, 3.369, -11.011], [4.933, 4.724, -9.959], [5.829, 1.496, -9.95], [1.252, 4.671, -9.821], [0.287, 1.54, -9.815], [3.067, 7.085, -9.77], [-0.236, 6.714, -9.659], [-2.829, 7.479, -9.654], [-1.356, 4.498, -9.61], [2.905, 1.716, -9.609], [4.67, 4.497, -7.994], [6.095, 1.715, -7.983], [1.524, 4.465, -7.914], [0.019, 1.746, -7.898], [3.073, 7.093, -7.893], [-0.043, 7.069, -7.811], [-3.028, 7.136, -7.801], [-1.532, 4.408, -7.78], [3.067, 1.805, -7.778], [3.102, 3.616, -7.314], [6.128, 3.51, -7.312], [7.671, 0.891, -7.308], [4.64, 6.232, -7.271], [0.026, 3.523, -7.241], [4.597, 0.866, -7.232], [1.528, 6.214, -7.234], [1.535, 0.905, -7.163], [-1.549, 6.19, -7.154], [1.54, 6.217, -5.348], [4.611, 0.88, -5.345], [3.087, 3.578, -5.389], [4.618, 6.22, -5.368], [7.682, 0.892, -5.388], [6.139, 3.533, -5.389], [-1.543, 6.204, -5.296], [1.536, 0.894, -5.303], [0.013, 3.541, -5.35], [3.078, 7.108, -4.732], [6.148, 1.771, -4.73], [4.619, 4.443, -4.735], [-3.08, 7.103, -4.705], [-0.009, 1.774, -4.716], [-1.543, 4.417, -4.725], [0.001, 7.099, -4.71], [3.082, 1.794, -4.726], [1.547, 4.44, -4.726], [3.076, 7.103, -2.836], [6.152, 1.776, -2.836], [4.614, 4.44, -2.836], [-3.076, 7.103, -2.836], [0.0, 1.776, -2.836], [-1.538, 4.44, -2.836], [0.0, 7.103, -2.836], [3.076, 1.776, -2.836], [1.538, 4.44, -2.836], [0.0, 0.0, -2.205], [7.69, 2.664, -2.205], [6.152, 5.327, -2.205], [-1.538, 7.991, -2.205], [1.538, 2.664, -2.205], [0.0, 5.327, -2.205], [1.538, 7.991, -2.205], [4.614, 2.664, -2.205], [3.076, 5.327, -2.205], [0.0, 0.0, -0.312], [7.69, 2.664, -0.312], [6.152, 5.327, -0.312], [-1.538, 7.991, -0.312], [1.538, 2.664, -0.312], [0.0, 5.327, -0.312], [1.538, 7.991, -0.312], [4.614, 2.664, -0.312], [3.076, 5.327, -0.312], [3.076, 7.103, 0.312], [6.152, 1.776, 0.312], [4.614, 4.44, 0.312], [-3.076, 7.103, 0.312], [0.0, 1.776, 0.312], [-1.538, 4.44, 0.312], [0.0, 7.103, 0.312], [3.076, 1.776, 0.312], [1.538, 4.44, 0.312], [3.076, 7.103, 2.199], [6.152, 1.776, 2.199], [4.614, 4.44, 2.199], [-3.076, 7.103, 2.199], [0.0, 1.776, 2.199], [-1.538, 4.44, 2.199], [0.0, 7.103, 2.199], [3.076, 1.776, 2.199], [1.538, 4.44, 2.199], [1.538, 6.215, 2.83], [4.614, 0.888, 2.83], [3.076, 3.552, 2.83], [4.614, 6.215, 2.83], [7.69, 0.888, 2.83], [6.152, 3.552, 2.83], [-1.538, 6.215, 2.83], [1.538, 0.888, 2.83], [0.0, 3.552, 2.83], [1.538, 6.22, 4.717], [4.617, 0.886, 4.725], [3.074, 3.558, 4.735], [4.616, 6.21, 4.723], [7.688, 0.886, 4.725], [6.152, 3.56, 4.737], [-1.539, 6.209, 4.724], [1.539, 0.89, 4.724], [0.003, 3.559, 4.735], [3.081, 7.093, 5.34], [6.152, 1.785, 5.342], [4.609, 4.441, 5.373], [-3.075, 7.1, 5.336], [-0.006, 1.777, 5.34], [-1.532, 4.441, 5.373], [-0.004, 7.093, 5.34], [3.083, 1.777, 5.34], [1.539, 4.461, 5.361], [-3.074, 7.097, 7.212], [3.085, 7.086, 7.224], [-0.009, 7.085, 7.224], [3.086, 1.776, 7.228], [-0.008, 1.775, 7.228], [6.153, 1.789, 7.232], [1.539, 4.485, 7.263], [4.608, 4.438, 7.287], [-1.532, 4.438, 7.287], [1.538, 7.986, 7.78], [1.538, 2.696, 7.786], [-1.542, 7.974, 7.841], [4.62, 7.973, 7.84], [4.621, 2.657, 7.894], [7.684, 2.658, 7.894], [-3.076, 5.342, 7.892], [-0.007, 5.335, 7.954], [3.084, 5.336, 7.954], [1.536, 7.984, 9.608], [1.537, 2.744, 9.615], [-1.542, 7.967, 9.722], [4.615, 7.967, 9.722], [-3.076, 5.36, 9.764], [4.623, 2.627, 9.853], [7.678, 2.626, 9.854], [-0.028, 5.336, 9.943], [3.1, 5.336, 9.943], [0.083, 1.758, 10.215], [2.992, 1.758, 10.218], [0.062, 7.205, 10.408], [3.011, 7.205, 10.408], [6.15, 1.636, 10.483], [4.73, 4.411, 10.52], [-1.655, 4.41, 10.522], [-3.077, 7.133, 10.528], [1.537, 4.406, 10.597], [1.537, 1.788, 12.12], [6.147, 0.001, 12.495], [6.148, 4.267, 12.64], [-3.078, 7.65, 12.808], [4.2, 2.156, 12.876], [-1.128, 2.151, 12.878], [1.536, 3.946, 12.865], [3.78, 5.926, 12.945], [-0.707, 5.923, 12.947], [1.535, 1.92, 14.288], [1.536, 5.957, 14.316], [-3.077, 5.944, 14.436], [6.149, 1.95, 14.542], [0.374, 7.943, 14.875], [2.695, 7.943, 14.877], [-1.923, 3.976, 14.935], [4.992, 3.977, 14.934], [-4.238, 7.944, 14.968], [-1.92, 7.944, 14.97], [0.384, 3.95, 14.992], [2.686, 3.95, 14.993], [3.833, 1.955, 15.646], [-0.764, 1.955, 15.649], [3.841, 5.955, 15.691], [-0.773, 5.955, 15.693], [-3.08, 5.982, 17.165], [1.536, 5.959, 17.124], [1.536, 1.96, 17.134], [6.147, 1.967, 17.192], [3.863, 3.948, 17.115], [-0.794, 3.948, 17.116], [3.812, 7.961, 17.093], [-0.743, 7.962, 17.093], [3.832, 5.956, 18.567], [-0.762, 5.953, 18.56], [-0.762, 1.961, 18.573], [3.833, 1.959, 18.582], [4.992, 3.96, 19.258], [0.383, 3.958, 19.244], [-4.234, 7.952, 19.23], [0.382, 7.954, 19.242], [-1.926, 3.96, 19.262], [2.688, 3.959, 19.24], [-1.924, 7.949, 19.23], [2.687, 7.956, 19.242], [-3.087, 5.957, 19.94], [1.537, 5.954, 19.93], [1.54, 1.958, 19.921], [6.143, 1.963, 19.96], [-0.78, 5.96, 21.362], [3.844, 5.952, 21.385], [3.83, 1.974, 21.391], [-0.757, 1.966, 21.366], [6.135, 3.965, 21.39], [1.547, 3.955, 21.379], [-3.079, 7.956, 21.362], [1.534, 7.95, 21.361], [-3.08, 5.948, 22.852], [1.525, 5.958, 22.804], [1.536, 1.97, 22.858], [6.158, 1.957, 22.799], [-1.927, 3.952, 23.498], [2.682, 3.982, 23.553], [-1.934, 7.959, 23.485], [2.692, 7.933, 23.478], [0.379, 3.965, 23.496], [4.998, 3.936, 23.554], [0.375, 7.975, 23.478], [-4.227, 7.949, 23.48], [-0.767, 5.972, 24.147], [3.899, 5.941, 24.217], [3.778, 1.978, 24.222], [-0.781, 1.945, 24.147]]}, "structure_relaxed_in_r2scan": {"lattice_angstrom": [[9.227, 0.0, 0.0], [-4.614, 7.991, 0.0], [0.765, -3.145, 38.675]], "species": ["Ni", "Ni", "Ni", "Y", "Y", "Y", "Y", "Ni", "Ni", "Ni", "Ni", "Ni", "Ni", "Ni", "Ni", "Ni", "Ni", "Ni", "Si", "Si", "Si", "Si", "Si", "Si", "Si", "Si", "Si", "C", "C", "C", "C", "C", "C", "C", "C", "C", "Si", "Si", "Si", "Si", "Si", "Si", "Si", "Si", "Si", "C", "C", "C", "C", "C", "C", "C", "C", "C", "Si", "Si", "Si", "Si", "Si", "Si", "Si", "Si", "Si", "C", "C", "C", "C", "C", "C", "C", "C", "C", "Si", "Si", "Si", "Si", "Si", "Si", "Si", "Si", "Si", "C", "C", "C", "C", "C", "C", "C", "C", "C", "Si", "Si", "Si", "Si", "Si", "Si", "Si", "Si", "Si", "C", "C", "C", "C", "C", "C", "C", "C", "C", "Si", "Si", "Si", "Si", "Si", "Si", "Si", "Si", "Si", "C", "C", "C", "C", "C", "C", "C", "C", "C", "Si", "Si", "Si", "Si", "Si", "Si", "Si", "Si", "Si", "C", "C", "C", "C", "C", "C", "C", "C", "C", "Si", "Si", "Si", "Si", "Si", "Si", "Si", "Si", "Si", "C", "C", "C", "C", "C", "C", "C", "C", "C", "Si", "Si", "Si", "Si", "Si", "Si", "Si", "Si", "Si", "Si", "Ni", "Ni", "Ni", "Y", "Y", "Ni", "Y", "Y", "Ni", "Ni", "Ni", "Ni", "Ni", "Ni", "Ni", "Ni", "Ni", "Ni", "Ni", "Ni", "Ni", "Ni", "Ni", "Ni", "Y", "Y", "Y", "Y", "Ni", "Ni", "Ni", "Ni", "Ni", "Ni", "Ni", "Ni", "Ni", "Ni", "Ni", "Ni", "Ni", "Ni", "Ni", "Ni", "Ni", "Ni", "Ni", "Ni", "Y", "Y", "Y", "Y", "Ni", "Ni", "Ni", "Ni", "Ni", "Ni", "Ni", "Ni", "Ni", "Ni", "Ni", "Ni", "Ni", "Ni", "Ni", "Ni", "Ni", "Ni", "Ni", "Ni"], "cartesian_positions_angstrom": [[-1.509, 3.043, -13.092], [-1.532, 7.105, -13.098], [3.044, 3.175, -13.091], [5.352, 5.028, -13.046], [5.416, 1.195, -13.043], [0.858, 1.065, -12.96], [0.676, 5.143, -12.966], [3.076, 7.106, -12.958], [3.005, 5.218, -11.175], [7.758, 0.982, -11.154], [-0.367, 3.238, -11.053], [1.901, 2.967, -11.058], [1.372, 7.207, -11.051], [4.778, 6.988, -11.036], [3.696, 0.23, -11.016], [-2.146, 5.992, -11.021], [4.227, 2.808, -10.99], [6.534, 3.408, -10.99], [4.9, 4.719, -9.962], [5.866, 1.501, -9.954], [1.234, 4.67, -9.818], [0.299, 1.542, -9.8], [3.069, 7.087, -9.749], [-0.215, 6.698, -9.64], [-2.855, 7.498, -9.629], [-1.325, 4.537, -9.617], [2.852, 1.673, -9.617], [4.667, 4.501, -8.001], [6.096, 1.716, -7.992], [1.52, 4.463, -7.915], [0.017, 1.749, -7.891], [3.071, 7.093, -7.883], [-0.042, 7.069, -7.804], [-3.032, 7.139, -7.79], [-1.531, 4.414, -7.789], [3.061, 1.802, -7.789], [3.1, 3.61, -7.327], [6.13, 3.514, -7.325], [7.669, 0.892, -7.308], [4.64, 6.232, -7.267], [0.02, 3.526, -7.242], [4.596, 0.871, -7.241], [1.525, 6.212, -7.229], [1.532, 0.906, -7.153], [-1.55, 6.194, -7.152], [1.539, 6.216, -5.342], [4.61, 0.882, -5.346], [3.086, 3.576, -5.391], [4.617, 6.219, -5.362], [7.682, 0.892, -5.382], [6.139, 3.534, -5.391], [-1.544, 6.204, -5.293], [1.535, 0.895, -5.295], [0.012, 3.542, -5.347], [3.077, 7.108, -4.734], [6.146, 1.773, -4.735], [4.617, 4.441, -4.74], [-3.081, 7.102, -4.707], [-0.01, 1.776, -4.718], [-1.544, 4.419, -4.728], [-0.0, 7.102, -4.713], [3.082, 1.794, -4.729], [1.547, 4.44, -4.73], [3.076, 7.103, -2.836], [6.152, 1.776, -2.836], [4.614, 4.44, -2.836], [-3.076, 7.103, -2.836], [0.0, 1.776, -2.836], [-1.538, 4.44, -2.836], [0.0, 7.103, -2.836], [3.076, 1.776, -2.836], [1.538, 4.44, -2.836], [0.0, 0.0, -2.205], [7.69, 2.664, -2.205], [6.152, 5.327, -2.205], [-1.538, 7.991, -2.205], [1.538, 2.664, -2.205], [0.0, 5.327, -2.205], [1.538, 7.991, -2.205], [4.614, 2.664, -2.205], [3.076, 5.327, -2.205], [0.0, 0.0, -0.312], [7.69, 2.664, -0.312], [6.152, 5.327, -0.312], [-1.538, 7.991, -0.312], [1.538, 2.664, -0.312], [0.0, 5.327, -0.312], [1.538, 7.991, -0.312], [4.614, 2.664, -0.312], [3.076, 5.327, -0.312], [3.076, 7.103, 0.312], [6.152, 1.776, 0.312], [4.614, 4.44, 0.312], [-3.076, 7.103, 0.312], [0.0, 1.776, 0.312], [-1.538, 4.44, 0.312], [0.0, 7.103, 0.312], [3.076, 1.776, 0.312], [1.538, 4.44, 0.312], [3.076, 7.103, 2.199], [6.152, 1.776, 2.199], [4.614, 4.44, 2.199], [-3.076, 7.103, 2.199], [0.0, 1.776, 2.199], [-1.538, 4.44, 2.199], [0.0, 7.103, 2.199], [3.076, 1.776, 2.199], [1.538, 4.44, 2.199], [1.538, 6.215, 2.83], [4.614, 0.888, 2.83], [3.076, 3.552, 2.83], [4.614, 6.215, 2.83], [7.69, 0.888, 2.83], [6.152, 3.552, 2.83], [-1.538, 6.215, 2.83], [1.538, 0.888, 2.83], [0.0, 3.552, 2.83], [1.538, 6.221, 4.713], [4.618, 0.886, 4.722], [3.073, 3.558, 4.732], [4.616, 6.209, 4.72], [7.686, 0.886, 4.722], [6.152, 3.56, 4.733], [-1.54, 6.209, 4.72], [1.538, 0.889, 4.721], [0.004, 3.558, 4.732], [3.08, 7.093, 5.342], [6.152, 1.787, 5.346], [4.609, 4.441, 5.372], [-3.076, 7.1, 5.34], [-0.007, 1.776, 5.34], [-1.533, 4.44, 5.372], [-0.004, 7.093, 5.341], [3.083, 1.776, 5.339], [1.538, 4.464, 5.36], [-3.076, 7.095, 7.213], [3.082, 7.087, 7.221], [-0.007, 7.087, 7.221], [3.083, 1.776, 7.221], [-0.008, 1.776, 7.221], [6.151, 1.789, 7.236], [1.537, 4.483, 7.26], [4.608, 4.439, 7.283], [-1.532, 4.438, 7.283], [1.537, 7.986, 7.796], [1.537, 2.695, 7.782], [-1.542, 7.974, 7.84], [4.616, 7.974, 7.841], [4.615, 2.657, 7.894], [7.686, 2.657, 7.894], [-3.076, 5.339, 7.894], [-0.009, 5.338, 7.953], [3.083, 5.338, 7.954], [1.536, 7.991, 9.617], [1.536, 2.737, 9.613], [-1.542, 7.974, 9.716], [4.615, 7.973, 9.717], [-3.078, 5.353, 9.768], [4.615, 2.632, 9.85], [7.685, 2.632, 9.85], [-0.025, 5.341, 9.932], [3.097, 5.341, 9.933], [0.076, 1.757, 10.21], [2.997, 1.757, 10.21], [0.061, 7.214, 10.427], [3.012, 7.214, 10.428], [6.15, 1.651, 10.48], [4.71, 4.41, 10.517], [-1.638, 4.41, 10.517], [-3.076, 7.133, 10.508], [1.535, 4.413, 10.578], [1.537, 1.795, 12.108], [6.149, -0.025, 12.523], [6.153, 4.237, 12.682], [-3.075, 7.668, 12.812], [4.222, 2.163, 12.843], [-1.148, 2.163, 12.843], [1.535, 3.939, 12.853], [3.781, 5.935, 12.913], [-0.711, 5.937, 12.914], [1.536, 1.913, 14.282], [1.535, 5.949, 14.326], [-3.079, 5.951, 14.448], [6.148, 1.961, 14.536], [0.368, 7.948, 14.878], [2.702, 7.944, 14.877], [-1.914, 3.979, 14.953], [4.983, 3.983, 14.946], [-4.234, 7.944, 14.977], [-1.92, 7.939, 14.981], [0.384, 3.949, 14.988], [2.684, 3.947, 14.988], [3.831, 1.954, 15.645], [-0.763, 1.955, 15.643], [3.83, 5.956, 15.68], [-0.758, 5.953, 15.686], [-3.08, 5.974, 17.154], [1.537, 5.959, 17.123], [1.535, 1.956, 17.121], [6.148, 1.963, 17.174], [3.856, 3.949, 17.111], [-0.784, 3.948, 17.115], [3.816, 7.961, 17.092], [-0.744, 7.958, 17.093], [3.835, 5.957, 18.562], [-0.765, 5.954, 18.561], [-0.761, 1.961, 18.569], [3.832, 1.959, 18.572], [4.993, 3.959, 19.25], [0.383, 3.959, 19.25], [-4.232, 7.954, 19.235], [0.384, 7.955, 19.236], [-1.927, 3.959, 19.253], [2.687, 3.957, 19.241], [-1.923, 7.95, 19.238], [2.688, 7.957, 19.237], [-3.084, 5.956, 19.942], [1.539, 5.955, 19.934], [1.541, 1.96, 19.927], [6.144, 1.964, 19.955], [-0.777, 5.952, 21.37], [3.843, 5.95, 21.384], [3.835, 1.972, 21.389], [-0.762, 1.969, 21.372], [6.14, 3.963, 21.389], [1.545, 3.958, 21.384], [-3.08, 7.956, 21.367], [1.534, 7.952, 21.362], [-3.083, 5.949, 22.854], [1.531, 5.959, 22.815], [1.538, 1.971, 22.854], [6.153, 1.958, 22.811], [-1.933, 3.954, 23.517], [2.68, 3.977, 23.564], [-1.933, 7.954, 23.483], [2.688, 7.938, 23.486], [0.386, 3.966, 23.512], [5.003, 3.943, 23.565], [0.382, 7.971, 23.488], [-4.225, 7.956, 23.483], [-0.767, 5.979, 24.148], [3.896, 5.947, 24.192], [3.787, 1.972, 24.195], [-0.78, 1.94, 24.147]]}}], "notes_on_the_results": {"notes": ["the search could add or remove atoms at the chemical potentials given, as if from a reservoir, and the interface energy includes what that gained; had the two crystals been their only source, with pure elements left over, the same cells would give 1.47 J/m², or less if those elements reacted in turn", "the learned potential has no spin; in r²SCAN the moments were started parallel, and some may have turned over; no other start was tried, though another order may lie lower, and the real crystal may be antiferromagnetic or nonmagnetic"]}, "run_times": ["structure search with the learned potential PET-MAD, 3 runs (204 to 268 atoms): 1,120 to 1,416 s each on 16 vCPUs (AMD EPYC).", "r²SCAN relaxation in our DFT code, 2 runs (204 to 244 atoms): 620 to 1,233 s each on 16 vCPUs (Intel Xeon).", "r²SCAN single point in our DFT code (204 atoms): 3,651 s on 60 vCPUs (Intel Xeon).", "r²SCAN single point in our DFT code (244 atoms): 608 s on 60 vCPUs (Intel Xeon).", "r²SCAN relaxation of the bulk contact, strained and unstrained, in our DFT code, 2 runs (6 atoms): 38 to 80 s each on 4 vCPUs (AMD EPYC)."]}